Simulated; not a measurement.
{"material": "amorphous SiO₂/largely crystalline HfO₂ with an oxide layer of 75% Sc and 25% In", "family": "dipole layers between amorphous silica and largely crystalline hafnia", "design": {"dopant": "Sc", "codopant": "In", "share": 25}, "added_cations_1e14_per_cm2": {"In": 1.81, "Sc": 5.44}, "method": "Learned potentials made this structure. NEP89 quenched the two films, and PET-MAD relaxed them, and then, with every mass set to 25 u, melted the middle of the stack at 5000 K, held it at 3200 K for 4.5 ps, cooled it to 1400 K in 9 ps and then to 100 K, and relaxed it. r²SCAN at 500 eV (PAW, Γ point, dipole correction) then relaxed it for up to 12 steps, towards 0.12 eV/Å. Atoms tagged 0 stayed where the potentials put them, and those tagged 2 moved as one body. The undoped stacks' and crystalline oxides' values were calculated beforehand in the DFT code, with the same PAW files. A threshold shift is the vacuum step of a blank, which is the same stack with a layer of HfO₂, less this stack's.", "check_against_measurements": "This method missed its check: for six elements, differences between mean shifts were 0.32 V off, where 0.25 was allowed and predicting no change gives 0.44. That supports a large change's direction, and not its size. The other quantities are unchecked. No measured shift was compared for In. Measured with Sc alone, in other stacks: −0.05 V for a whole film of its oxide, with fixed charge taken out (Adachi et al., ECS Transactions 11(4), 157, 2007).", "limits": "There is no silicon channel, gate metal or fixed charge, and the layer was put at the interface by hand. The potentials have no explicit long-range electrostatics. PET-MAD's energies favour large dipoles more than r²SCAN's do, so it probably exaggerates differences between layers. The slab's free faces can set its gap. The melt's height is fixed by an assumed volume for each oxide, which the added thickness mostly repeats.", "note": "This is one small glass. Its step scatters from glass to glass by 0.6 to 1.2 V, depending on the layer, so only the mean of many is a prediction. A state's shares are as the DFT code divides it among the atoms, and another division would give other shares.", "zero_of_the_shifts": "The blank only adds HfO₂ to HfO₂, which should shift nothing, yet its vacuum step lies 0.26 ± 0.05 V from that of the stack with no layer, for an unknown cause. So the zero of these shifts is unsure by about that much, and those from the blank were mostly more negative than the measured ones. This layer's mean shift is negative from the blank and positive from the stack with no layer, so the calculation doesn't show which way it moves a threshold.", "threshold_shift_of_all_cells_V": {"mean": -0.006, "standard_error": 0.071, "cells": 124, "mean_from_the_stack_with_no_layer": 0.261}, "r2SCAN": {"vacuum_step_hafnia_less_silica_eV": -1.632, "slab_gap_eV": 3.749, "highest_filled_state_shares": {"O": 0.93, "Si": 0.0, "Hf": 0.03, "Sc": 0.02, "In": 0.01}, "lowest_empty_state_shares": {"O": 0.47, "Si": 0.03, "Hf": 0.04, "Sc": 0.06, "In": 0.4}, "threshold_shift_V": -0.063, "largest_force_left_eV_per_angstrom": 0.106, "dopants": {"In": {"effective_coordination_number": 4.92, "oxygen_bond_angstrom": 2.134, "share_of_its_oxygens_on_Si": 0.45, "share_of_its_oxygens_on_Hf": 0.64}, "Sc": {"effective_coordination_number": 5.18, "oxygen_bond_angstrom": 2.096, "share_of_its_oxygens_on_Si": 0.57, "share_of_its_oxygens_on_Hf": 0.64}}, "Si_O_Si_bridges": 38, "oxygens_on_one_Si": 20, "O_O_bonds": 0}, "structure_from_the_learned_potentials": {"cell_angstrom": [10.5, 10.5, 29.0], "elements": "O O O O O Si Si O O O O O O O Si O O Si O O O Si Si Si Si O O Si O O O Si O Si O O O O O O O Si O O O Si O Si O O Si Si O O Si O Si O O Si Si O O O Si O Si O O Si O Si O O O O Hf Hf O Hf Hf O O O O O O O O Hf O O Hf Hf O Hf O Hf Hf O O O Hf O Hf Hf O Hf O Hf O O O O Hf O Hf Hf O Hf O Hf O Hf O O O O O O O O O O O O O O O Hf Hf Hf O O O O O O O Sc O O O O Sc Sc O In Sc In Sc Sc O O", "tags": "00010000110000011110000101110100111110010010011010111110110100111001111021121221221111122221212221111121122211212212122211121112221211222121211211111111111111111111", "positions_angstrom": [[8.595, 2.858, 5.34], [7.49, 2.323, 7.65], [4.572, 2.184, 7.935], [4.901, 7.88, 12.106], [8.938, 7.068, 8.592], [7.246, 3.088, 6.241], [4.482, 1.883, 6.345], [7.182, 4.684, 6.524], [8.975, 5.688, 15.496], [3.572, 0.676, 9.843], [0.291, 10.341, 8.005], [3.583, 8.041, 5.888], [9.866, 8.601, 6.298], [5.073, 6.066, 6.452], [10.054, 2.414, 5.942], [5.352, 4.879, 12.113], [5.839, 1.907, 13.087], [4.734, 1.748, 9.49], [4.482, 2.941, 10.538], [5.875, 2.416, 5.661], [7.478, 7.368, 6.49], [3.532, 6.531, 6.492], [8.811, 2.454, 8.572], [5.922, 8.769, 11.114], [6.568, 6.095, 7.027], [8.972, 3.732, 9.499], [2.566, 8.849, 10.641], [7.772, 4.635, 15.732], [2.935, 6.519, 8.013], [3.423, 5.152, 10.121], [10.207, 0.818, 5.604], [3.209, 9.513, 6.476], [6.223, 1.288, 9.811], [10.181, 8.977, 11.919], [4.917, 10.486, 14.799], [10.18, 4.705, 11.716], [8.934, 1.136, 9.523], [2.65, 5.409, 5.678], [6.499, 6.269, 8.648], [10.068, 1.043, 14.78], [4.184, 0.282, 6.1], [2.167, 3.931, 6.22], [1.045, 5.833, 9.807], [8.343, 9.506, 8.117], [10.048, 2.59, 7.552], [7.701, 6.696, 9.664], [7.518, 0.46, 14.694], [9.527, 10.202, 9.014], [7.943, 5.57, 10.791], [0.786, 3.398, 5.516], [4.07, 4.273, 11.295], [6.02, 1.073, 14.456], [10.059, 9.571, 10.407], [5.06, 9.04, 9.781], [0.513, 6.041, 11.347], [2.064, 4.099, 7.854], [3.537, 9.576, 9.602], [0.938, 9.04, 12.969], [1.741, 9.798, 5.88], [8.772, 4.189, 11.047], [8.673, 8.107, 7.322], [3.147, 9.31, 8.078], [10.072, 7.363, 11.578], [6.444, 10.001, 11.958], [10.217, 5.89, 16.543], [3.262, 2.797, 5.815], [2.335, 5.307, 8.925], [7.222, 7.926, 10.602], [8.122, 3.01, 11.876], [9.023, 10.401, 14.323], [2.491, 9.808, 16.275], [0.245, 10.005, 6.414], [3.944, 2.69, 23.593], [2.942, 1.847, 18.652], [5.283, 1.269, 17.721], [1.503, 2.69, 23.654], [9.342, 0.826, 19.419], [2.652, 4.439, 23.228], [9.152, 7.939, 21.639], [3.831, 7.984, 19.34], [0.064, 6.188, 22.129], [9.193, 9.694, 23.59], [10.353, 6.129, 20.027], [0.398, 9.15, 17.42], [10.417, 1.404, 17.835], [2.038, 7.365, 19.214], [5.268, 6.409, 19.856], [9.192, 2.694, 23.592], [6.751, 2.691, 23.647], [2.651, 0.939, 23.227], [6.432, 0.942, 21.828], [5.309, 2.734, 20.025], [7.898, 4.441, 23.221], [1.67, 0.316, 17.831], [1.503, 9.688, 23.652], [0.066, 2.691, 22.123], [9.155, 0.947, 21.636], [0.051, 2.55, 16.008], [4.455, 0.876, 19.51], [3.103, 9.866, 19.027], [5.808, 7.66, 15.149], [6.775, 7.821, 17.744], [2.651, 7.938, 23.229], [8.039, 0.425, 17.841], [2.272, 4.921, 14.167], [5.314, 6.192, 22.119], [6.428, 4.442, 21.83], [7.899, 7.94, 23.221], [0.992, 6.52, 15.713], [6.041, 4.43, 19.164], [3.904, 0.942, 21.642], [6.693, 4.872, 14.526], [6.752, 6.192, 23.645], [3.945, 9.694, 23.599], [0.188, 7.989, 19.155], [3.903, 7.945, 21.642], [4.197, 8.882, 15.653], [7.901, 0.942, 23.219], [1.18, 0.94, 21.838], [0.067, 9.689, 22.123], [7.687, 5.726, 19.627], [3.85, 2.59, 16.868], [5.453, 9.45, 19.973], [5.314, 2.691, 22.12], [5.765, 2.328, 15.543], [6.888, 4.978, 17.08], [10.112, 2.686, 20.026], [1.178, 4.442, 21.842], [1.505, 6.189, 23.66], [3.947, 6.192, 23.596], [7.698, 3.172, 18.831], [6.752, 9.692, 23.647], [4.162, 7.637, 17.339], [9.65, 7.001, 17.608], [9.149, 4.447, 21.637], [3.901, 4.445, 21.639], [9.193, 6.19, 23.601], [4.562, 4.299, 17.714], [1.18, 7.935, 21.84], [7.134, 7.692, 19.655], [5.313, 9.692, 22.124], [9.363, 4.478, 19.422], [0.322, 10.006, 19.9], [6.43, 7.942, 21.83], [4.139, 5.685, 14.693], [0.728, 3.939, 14.822], [3.427, 3.415, 15.097], [8.415, 3.136, 15.934], [9.074, 9.913, 12.756], [7.143, 2.016, 17.204], [2.908, 8.126, 14.418], [9.346, 9.066, 15.225], [3.146, 3.915, 12.605], [1.742, 6.215, 12.462], [5.301, 6.18, 16.472], [1.052, 8.606, 15.377], [1.927, 1.864, 16.426], [5.695, 6.516, 13.414], [7.123, 1.299, 11.481], [8.468, 8.892, 17.104], [2.692, 8.086, 12.397], [5.054, 3.654, 13.914], [10.324, 4.503, 17.468], [8.657, 8.933, 19.301]]}, "structure_after_r2SCAN": {"cell_angstrom": [10.5, 10.5, 29.0], "elements": "O O O O O Si Si O O O O O O O Si O O Si O O O Si Si Si Si O O Si O O O Si O Si O O O O O O O Si O O O Si O Si O O Si Si O O Si O Si O O Si Si O O O Si O Si O O Si O Si O O O O Hf Hf O Hf Hf O O O O O O O O Hf O O Hf Hf O Hf O Hf Hf O O O Hf O Hf Hf O Hf O Hf O O O O Hf O Hf Hf O Hf O Hf O Hf O O O O O O O O O O O O O O O Hf Hf Hf O O O O O O O Sc O O O O Sc Sc O In Sc In Sc Sc O O", "tags": "00010000110000011110000101110100111110010010011010111110110100111001111021121221221111122221212221111121122211212212122211121112221211222121211211111111111111111111", "positions_angstrom": [[8.595, 2.858, 5.34], [7.49, 2.323, 7.65], [4.572, 2.184, 7.935], [4.93, 7.756, 12.035], [8.938, 7.068, 8.592], [7.246, 3.088, 6.241], [4.482, 1.883, 6.345], [7.182, 4.684, 6.524], [9.142, 5.279, 15.209], [3.58, 0.654, 9.859], [0.291, 10.341, 8.005], [3.583, 8.041, 5.888], [9.866, 8.601, 6.298], [5.073, 6.066, 6.452], [10.054, 2.414, 5.942], [5.464, 4.771, 11.974], [5.886, 1.735, 12.884], [4.772, 1.671, 9.449], [4.618, 2.913, 10.434], [5.875, 2.416, 5.661], [7.478, 7.368, 6.49], [3.532, 6.531, 6.492], [8.811, 2.454, 8.572], [5.919, 8.717, 11.098], [6.568, 6.095, 7.027], [8.902, 3.762, 9.458], [2.535, 8.813, 10.592], [7.928, 4.244, 15.49], [2.935, 6.519, 8.013], [3.439, 5.127, 10.098], [10.207, 0.818, 5.604], [3.209, 9.513, 6.476], [6.231, 1.102, 9.721], [10.236, 8.842, 11.822], [4.924, 10.198, 14.495], [10.138, 4.598, 11.675], [8.951, 1.138, 9.543], [2.65, 5.409, 5.678], [6.499, 6.269, 8.648], [10.145, 0.709, 14.601], [4.184, 0.282, 6.1], [2.167, 3.931, 6.22], [1.021, 5.764, 9.773], [8.343, 9.506, 8.117], [10.048, 2.59, 7.552], [7.708, 6.689, 9.655], [7.545, 0.22, 14.578], [9.527, 10.202, 9.014], [7.919, 5.576, 10.814], [0.786, 3.398, 5.516], [4.151, 4.206, 11.198], [6.036, 0.785, 14.175], [10.11, 9.498, 10.34], [5.044, 9.0, 9.78], [0.496, 5.91, 11.312], [2.064, 4.099, 7.854], [3.532, 9.559, 9.598], [0.984, 8.843, 12.891], [1.741, 9.798, 5.88], [8.707, 4.156, 11.02], [8.673, 8.107, 7.322], [3.147, 9.31, 8.078], [10.067, 7.243, 11.498], [6.438, 9.93, 11.976], [10.376, 5.46, 16.256], [3.262, 2.797, 5.815], [2.335, 5.307, 8.925], [7.249, 7.936, 10.574], [8.052, 2.958, 11.801], [9.044, 10.127, 14.182], [2.626, 9.483, 16.012], [0.245, 10.005, 6.414], [4.133, 2.185, 23.274], [3.125, 1.403, 18.414], [5.427, 0.778, 17.387], [1.692, 2.184, 23.335], [9.474, 0.34, 19.106], [2.841, 3.934, 22.909], [9.341, 7.433, 21.32], [3.996, 7.524, 19.038], [0.252, 5.683, 21.81], [9.382, 9.189, 23.271], [10.553, 5.632, 19.706], [0.569, 8.706, 17.126], [10.538, 0.943, 17.54], [2.213, 6.889, 18.869], [5.451, 5.934, 19.553], [9.381, 2.188, 23.273], [6.94, 2.186, 23.328], [2.84, 0.433, 22.908], [6.621, 0.436, 21.51], [5.53, 2.219, 19.72], [8.087, 3.935, 22.902], [1.823, -0.077, 17.599], [1.691, 9.182, 23.333], [0.254, 2.185, 21.804], [9.344, 0.442, 21.317], [0.229, 2.218, 15.772], [4.653, 0.388, 19.189], [3.259, 9.405, 18.767], [6.053, 7.462, 14.945], [6.922, 7.266, 17.485], [2.84, 7.432, 22.91], [8.151, -0.065, 17.564], [2.383, 4.783, 14.107], [5.502, 5.686, 21.8], [6.616, 3.936, 21.511], [8.088, 7.435, 22.902], [1.154, 6.132, 15.466], [6.244, 3.95, 18.889], [4.093, 0.436, 21.323], [6.811, 4.608, 14.36], [6.94, 5.686, 23.326], [4.134, 9.188, 23.28], [0.37, 7.514, 18.836], [4.092, 7.44, 21.323], [4.315, 8.551, 15.385], [8.09, 0.436, 22.9], [1.369, 0.435, 21.519], [0.256, 9.183, 21.804], [7.888, 5.245, 19.388], [3.997, 2.223, 16.634], [5.645, 8.96, 19.666], [5.503, 2.185, 21.801], [5.794, 2.019, 15.31], [7.109, 4.584, 16.873], [10.302, 2.194, 19.722], [1.367, 3.936, 21.523], [1.693, 5.683, 23.341], [4.136, 5.686, 23.277], [7.89, 2.68, 18.501], [6.941, 9.186, 23.328], [4.334, 7.305, 17.048], [9.801, 6.556, 17.32], [9.338, 3.941, 21.318], [4.089, 3.94, 21.32], [9.382, 5.685, 23.282], [4.768, 3.877, 17.504], [1.369, 7.43, 21.522], [7.324, 7.188, 19.402], [5.502, 9.186, 21.805], [9.542, 3.979, 19.131], [0.486, 9.534, 19.586], [6.618, 7.437, 21.511], [4.344, 5.47, 14.546], [0.889, 3.602, 14.575], [3.516, 3.25, 14.997], [8.541, 2.742, 15.649], [9.076, 9.724, 12.606], [7.292, 1.522, 16.841], [2.983, 7.751, 14.229], [9.381, 8.741, 14.989], [3.257, 3.813, 12.505], [1.742, 6.041, 12.384], [5.606, 5.902, 16.265], [1.151, 8.311, 15.128], [2.074, 1.505, 16.197], [5.879, 6.336, 13.225], [7.214, 1.177, 11.339], [8.546, 8.414, 16.837], [2.75, 7.866, 12.232], [5.114, 3.476, 13.774], [10.498, 4.06, 17.162], [8.814, 8.457, 19.01]]}, "run_times": ["melt and quench of 2 cells with the learned potential PET-MAD, 64 runs (164 atoms): 2,433 to 5,319 s each on 4 vCPUs (AMD EPYC, Intel Xeon).", "r²SCAN relaxation, 126 runs (164 atoms): 102 to 1,076 s each on 16 vCPUs (AMD EPYC, Intel Xeon).", "HSE06 single point, 4 runs (164 atoms): 652 to 1,494 s each on 16 vCPUs (AMD EPYC, Intel Xeon)."]}